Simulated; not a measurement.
{"material": "Zr₃In on AlGaN₂(000-1)", "family": "contacts to nitride semiconductors", "design": {"semiconductor": "AlGaN2", "face": "(000-1)", "contact": "Zr3In"}, "name": "Zr₃In on AlGaN₂(000-1)", "semiconductor": "AlGaN2", "semiconductor_face": "(000-1)", "contact": "Zr3In", "contact_structure": "relaxed from COD 1539279", "contact_space_group": "Pm-3m", "spin": "none, so any magnetic order is left out", "terminating_element": null, "segregated_element": null, "method": "Periodic cells of alternating semiconductor and contact, each with two interfaces and its own orientation of the contact, which takes the strain. The learned potential PET-MAD chose each cell's endings and arrangement. Our DFT code then relaxed all but the semiconductor's middle in r²SCAN (PAW, 480 eV). A barrier joins r²SCAN's Fermi level to the bulk's HSE06 band edges through the electrostatic potential in that middle, with spin–orbit coupling in the valence edge. It is the named face's, and the interface energy is the mean of that face's and the opposite one's. The interface energy is against the bulk semiconductor and the strained contact, whose strain energy is the learned potential's, at the chemical potentials given, which are in the middle of any range that is left free, and against the pure element for any added atoms. That with no reservoir has each cell at the potentials that favour it least, of those that the two crystals allow with the difference between the two mixed elements held as given. A relaxation has settled once its forces are under 0.12 eV/Å and the next step promises under 0.03 eV, or once they are under 0.35 eV/Å and two steps have gained under 0.03 eV.", "check_against_measurements": {"summary": "This method failed its comparison with measurements on such contacts. Against published electron barriers of 13 contacts on GaN and AlN, it was 1.16 eV off (root mean square), though studies of n-type and p-type layers differ by more than that among themselves. Within one study, the difference between two contacts was 1.00 eV off, which is worse than the 0.42 eV of predicting none. AlGaN₂, BN, most compounds and interface energies are unchecked. That comparison came before the search was made to favour stoichiometric faces, and a rerun of most of its cases was still worse than predicting none. The calculated gaps of GaN and AlN are 3.15 and 5.61 eV, against a measured 3.43 (Liu et al., MRS Proceedings) and 6.02 (Physical Review B 82, 075208, 2010). So these values are this method's, and aren't known to be a real contact's.", "properties": {}}, "notes": ["across this face the ordered alloy is a stack of pure planes, and each face is tried with only three of its four endings, so which parent compound's layer the contact meets, and a surplus of up to a plane, needn't be a preference", "on this polar face the barrier is rough, as the potential's slope in the semiconductor's middle is followed in a straight line to the face", "every interface is clean and at 0 K; the search lets the outer 3 to 4 Å of each crystal mix, which for a reactive metal can take up most or all of the contact, as that may be only 11 Å thick", "the search is short and can miss the lowest arrangement, and the barriers have no image lowering or band bending", "the k-mesh is shifted to leave out the zone's centre, so states at a band's very edge aren't sampled; a negative barrier means that the Fermi level lies in the band, and its size is rough", "VASP supplied the band edges' small steps from the k-mesh to the true extrema, and the spin–orbit shift", "the two mixed elements' chemical potentials differ as the energies of formation of AlN and GaN do, or as nearly as the contact allows", "in choosing the cells, any more or less N than a stoichiometric face has was priced at whichever end of the semiconductor's range of chemical potentials favours it least", "AlGaN₂ is an ordered crystal, which stands for the alloy with equal parts", "the search could add or remove outer atoms, so the element that meets the contact needn't be the one that usually ends this face"], "caution": "Some of these results are doubtful; see the notes after them.", "electron_barrier_eV": -0.25, "hole_barrier_eV": 4.43, "hse06_band_gap_eV": 4.18, "interface_energy_J_per_m2": -1.66, "interface_energy_with_no_reservoir_J_per_m2": -0.87, "values_are": "means over the cells", "cells_without_a_result": 0, "barrier_standard_error_eV": 0.27, "barrier_standard_error_is": "from the 0.27 eV by which such a contact's cells usually scatter", "chemical_potentials_against_the_elements_eV": {"Al": -2.6, "Ga": -0.65, "N": -0.65, "Zr": -0.2, "In": -0.61}, "cells": [{"contact_face": "(111)", "contact_strains_percent": [-0.4, -0.4], "area_angstrom2": 34.3, "formula": "Al16Ga16In4N36Zr16", "electron_barrier_eV": -0.25, "hole_barrier_eV": 4.43, "interface_energy_J_per_m2": -1.66, "rough_electron_barrier_at_the_opposite_face_eV": 2.1, "k_mesh": [6, 6, 1], "largest_force_eV_per_angstrom": 0.08, "relaxation_settled": true, "thickest_mixed_layer_angstrom": 1.9, "contact_atoms": 20, "contact_atoms_over_3.6_angstrom_from_the_semiconductors": 6, "structure_from_the_learned_potential": {"lattice_angstrom": [[6.291, 0.0, 0.0], [3.145, 5.448, 0.0], [-4.883, -0.806, 33.793]], "species": ["N", "In", "Zr", "Zr", "Zr", "N", "N", "Ga", "N", "Ga", "N", "Ga", "Ga", "N", "N", "Al", "Al", "Al", "Al", "N", "N", "N", "N", "Ga", "Ga", "Ga", "Ga", "N", "N", "N", "N", "Al", "Al", "Al", "Al", "N", "N", "N", "N", "Ga", "Ga", "Ga", "Ga", "N", "N", "N", "N", "Al", "Al", "Al", "Al", "N", "N", "N", "N", "Ga", "Ga", "Ga", "Ga", "N", "N", "N", "N", "Al", "Al", "Al", "Al", "N", "N", "N", "N", "Zr", "Zr", "Zr", "Zr", "N", "In", "Zr", "Zr", "Zr", "In", "Zr", "Zr", "Zr", "In", "Zr", "Zr", "Zr"], "cartesian_positions_angstrom": [[4.418, 2.889, -12.27], [7.079, 4.986, -10.536], [2.363, 2.284, -11.117], [3.918, 4.978, -11.12], [5.441, 2.303, -10.394], [7.357, 1.193, -9.88], [3.481, 3.433, -9.806], [1.483, 0.957, -7.961], [4.796, 2.68, -7.339], [3.191, 3.605, -7.918], [3.056, 0.053, -7.252], [6.348, 3.714, -7.938], [4.676, 0.818, -7.938], [1.592, 2.755, -7.272], [3.126, 5.413, -7.271], [-0.004, -0.011, -5.372], [7.871, 2.732, -5.372], [6.263, 5.464, -5.357], [4.745, 2.709, -5.387], [4.711, 0.9, -4.821], [6.294, 3.64, -4.821], [1.552, 0.918, -4.807], [3.166, 3.619, -4.827], [4.718, 0.908, -2.846], [6.291, 3.632, -2.846], [1.573, 0.908, -2.846], [3.145, 3.632, -2.846], [0.0, 0.0, -2.178], [7.864, 2.724, -2.178], [6.291, 5.448, -2.178], [4.718, 2.724, -2.178], [0.0, 0.0, -0.286], [7.864, 2.724, -0.286], [6.291, 5.448, -0.286], [4.718, 2.724, -0.286], [4.718, 0.908, 0.286], [6.291, 3.632, 0.286], [1.573, 0.908, 0.286], [3.145, 3.632, 0.286], [4.718, 0.908, 2.252], [6.291, 3.632, 2.252], [1.573, 0.908, 2.252], [3.145, 3.632, 2.252], [0.0, 0.0, 2.919], [7.864, 2.724, 2.919], [6.291, 5.448, 2.919], [4.718, 2.724, 2.919], [0.001, 0.0, 4.793], [7.865, 2.725, 4.793], [6.292, 5.449, 4.795], [4.719, 2.725, 4.793], [4.72, 0.909, 5.401], [6.291, 3.63, 5.401], [1.572, 0.909, 5.401], [3.145, 3.632, 5.405], [1.568, 0.912, 7.332], [4.722, 0.912, 7.331], [6.291, 3.629, 7.331], [3.144, 3.634, 7.337], [3.145, 0.002, 8.025], [7.862, 2.726, 8.054], [-0.001, 0.002, 8.054], [4.718, 2.726, 8.052], [3.148, 0.003, 9.858], [3.145, 5.445, 9.899], [1.578, 2.732, 9.899], [4.712, 2.731, 9.896], [1.589, 0.901, 10.583], [4.703, 0.902, 10.583], [6.29, 3.652, 10.583], [3.145, 3.634, 10.608], [6.281, 1.818, 12.333], [7.831, 4.554, 12.357], [4.747, 4.552, 12.336], [3.146, 1.781, 12.337], [6.276, 5.449, 13.717], [3.122, 3.644, 14.895], [6.27, 3.639, 14.989], [4.697, 0.911, 14.991], [1.539, 0.926, 14.941], [6.278, 1.82, 17.618], [7.868, 4.532, 17.663], [4.651, 4.558, 17.449], [3.092, 1.856, 17.451], [6.145, 5.53, 19.995], [4.569, 2.81, 19.887], [1.429, 2.765, 20.515], [3.033, 5.547, 20.521]]}, "structure_relaxed_in_r2scan": {"lattice_angstrom": [[6.291, 0.0, 0.0], [3.145, 5.448, 0.0], [-4.935, -0.785, 33.687]], "species": ["N", "In", "Zr", "Zr", "Zr", "N", "N", "Ga", "N", "Ga", "N", "Ga", "Ga", "N", "N", "Al", "Al", "Al", "Al", "N", "N", "N", "N", "Ga", "Ga", "Ga", "Ga", "N", "N", "N", "N", "Al", "Al", "Al", "Al", "N", "N", "N", "N", "Ga", "Ga", "Ga", "Ga", "N", "N", "N", "N", "Al", "Al", "Al", "Al", "N", "N", "N", "N", "Ga", "Ga", "Ga", "Ga", "N", "N", "N", "N", "Al", "Al", "Al", "Al", "N", "N", "N", "N", "Zr", "Zr", "Zr", "Zr", "N", "In", "Zr", "Zr", "Zr", "In", "Zr", "Zr", "Zr", "In", "Zr", "Zr", "Zr"], "cartesian_positions_angstrom": [[4.399, 2.911, -12.263], [7.075, 4.995, -10.566], [2.344, 2.285, -11.094], [3.91, 5.0, -11.094], [5.428, 2.316, -10.356], [7.35, 1.205, -9.85], [3.457, 3.452, -9.814], [1.483, 0.96, -7.955], [4.791, 2.681, -7.332], [3.183, 3.61, -7.921], [3.058, 0.051, -7.25], [6.342, 3.717, -7.99], [4.671, 0.82, -7.991], [1.586, 2.76, -7.254], [3.121, 5.418, -7.254], [-0.006, -0.009, -5.379], [7.868, 2.734, -5.379], [6.267, 5.462, -5.374], [4.747, 2.707, -5.412], [4.713, 0.902, -4.8], [6.293, 3.639, -4.8], [1.555, 0.918, -4.789], [3.168, 3.619, -4.806], [4.718, 0.908, -2.846], [6.291, 3.632, -2.846], [1.573, 0.908, -2.846], [3.145, 3.632, -2.846], [0.0, 0.0, -2.178], [7.864, 2.724, -2.178], [6.291, 5.448, -2.178], [4.718, 2.724, -2.178], [0.0, 0.0, -0.286], [7.864, 2.724, -0.286], [6.291, 5.448, -0.286], [4.718, 2.724, -0.286], [4.718, 0.908, 0.286], [6.291, 3.632, 0.286], [1.573, 0.908, 0.286], [3.145, 3.632, 0.286], [4.718, 0.908, 2.252], [6.291, 3.632, 2.252], [1.573, 0.908, 2.252], [3.145, 3.632, 2.252], [0.0, 0.0, 2.919], [7.864, 2.724, 2.919], [6.291, 5.448, 2.919], [4.718, 2.724, 2.919], [-0.001, 0.0, 4.802], [7.862, 2.725, 4.802], [6.289, 5.449, 4.804], [4.716, 2.725, 4.802], [4.718, 0.909, 5.393], [6.289, 3.631, 5.393], [1.57, 0.909, 5.394], [3.144, 3.633, 5.398], [1.566, 0.911, 7.342], [4.719, 0.911, 7.341], [6.288, 3.629, 7.341], [3.142, 3.633, 7.35], [3.143, 0.001, 7.999], [7.859, 2.725, 8.028], [-0.003, 0.002, 8.029], [4.716, 2.725, 8.026], [3.143, 0.001, 9.861], [3.14, 5.448, 9.908], [1.569, 2.727, 9.908], [4.713, 2.726, 9.904], [1.587, 0.899, 10.533], [4.696, 0.901, 10.533], [6.286, 3.654, 10.533], [3.142, 3.633, 10.536], [6.282, 1.82, 12.293], [7.871, 4.534, 12.299], [4.705, 4.537, 12.281], [3.142, 1.83, 12.283], [6.28, 5.452, 13.665], [3.126, 3.643, 14.86], [6.282, 3.633, 14.956], [4.709, 0.912, 14.96], [1.541, 0.929, 14.899], [6.34, 1.785, 17.583], [7.974, 4.473, 17.666], [4.76, 4.519, 17.372], [3.184, 1.793, 17.377], [6.133, 5.539, 19.936], [4.506, 2.848, 19.796], [1.4, 2.768, 20.462], [3.021, 5.58, 20.461]]}}], "notes_on_the_results": {"notes": ["in cell 1 one or more of the contact's atoms have at least four N neighbours, as in their nitride, which the mixed layer's thickness can miss; the barrier is that of this reacted interface", "in cell 1 the two interfaces together hold much more N than the semiconductor's formula gives, as the search could add and remove atoms; a real contact with less N to draw on could have another barrier", "at electron barriers under 0.21 eV the Fermi level is inside r²SCAN's own conduction band, whose electrons may hold the barrier up", "in its cell the two crystals have mixed, so the interface isn't abrupt: the barrier there is that of the mixed layer found, and not of the contact's own crystal and face, and the interface energy includes the heat of that reaction, as far as this thin cell and short search let it go", "the search could add or remove atoms at the chemical potentials given, as if from a reservoir, and the interface energy includes what that gained; had the two crystals been their only source, with pure elements left over or the alloy's proportions shifted, the same cells would give −0.87 J/m², or less if those elements reacted in turn"]}, "run_times": ["structure search with the learned potential PET-MAD, 2 runs (88 to 91 atoms): 439 to 453 s each on 16 vCPUs (AMD EPYC).", "r²SCAN relaxation in our DFT code (88 atoms): 257 s on 16 vCPUs (Intel Xeon).", "r²SCAN single point in our DFT code (88 atoms): 497 s on 16 vCPUs (Intel Xeon)."]}